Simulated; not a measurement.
{"formula": "Ir2Zn5Ga", "space_group": "Immm", "property": "optical response and colour of a metal", "method": {"name": "r²SCAN", "program": "dft", "known_error": "In our tests on 21 metals, its reflectance near 633 nm missed the measured one by 4 percentage points in the median, but by 19 to 28 in copper, TiN and AuAl₂, and in an earlier test by 38 in VN."}, "notes": ["The spectrum is that of independent particles, without local fields or spin–orbit coupling. The free electrons' damping isn't calculated, but taken as 0.1 eV. The transitions between bands are smeared by 0.1 eV, and their lifetimes, which would smooth peaks and dips, are left out.", "A reflectance is a flat surface's at normal incidence, and the colour is that of its mirror reflection in daylight. They and ε are means over polarisations. The film is free-standing and has that mean ε, and the sunlight is AM1.5G. The sphere is far smaller than the wavelength, and a value for a range is a mean over photon energy. The dip is the lowest clear local minimum from 390 to 750 nm, and its place is only rough.", "The lowest plasmon is taken as the first energy at which ε₁ rises through zero with an ε₂ under 2, or under 5 if that zero is sharp. The strongest peak of energy loss can lie far higher. Over 8 eV ε₁ often grazes zero, so the plasmon can be many eV wide, and another zero could have counted. Its energy hasn't been tested against measurement."], "structure": {"cell": {"a": 4.102, "b": 7.728, "c": 7.859}, "sites": [["Ir", "4i", 0, 0, 0.3197], ["Zn", "2a", 0, 0, 0], ["Zn", "8l", 0, 0.3322, 0.3173], ["Ga", "2d", 0.5, 0, 0.5]], "relaxed_in": "r²SCAN", "starting_structure": "a calculated one from the Alexandria database"}, "values": {"unscreened_plasma_energy_of_free_electrons_eV": 5.07, "least_unscreened_plasma_energy_over_polarisations_eV": 3.43, "polarisation_of_plasmon_and_onset": "along a", "lowest_plasmon_eV": 16.04, "interband_onset_eV": null, "reflectance_percent": {"450 nm": 43, "550 nm": 49, "633 nm": 52, "650 nm": 53}, "permittivity_at_633_nm": {"ε1": -2.2, "ε2": 15}, "dip_in_reflectance": {"wavelength_nm": 440, "reflectance_percent": 43}, "interband_ε2": {"0.5 eV": 31, "0.75 eV": 29, "1 eV": 26, "1.25 eV": 30, "1.5 eV": 23, "2 eV": 14, "3 eV": 12, "5 eV": 8.5}, "plasmonic_quality_−ε1/ε2_at_633_nm": 0.15, "colour_CIELAB": {"L*": 75, "a*": 1, "b*": 5, "C*": 5}, "sunlight_absorbed_by_an_opaque_piece_percent": 43, "daylight_through_a_10_nm_film_percent": 32, "width_of_hyperbolic_range_eV": 0.0, "absorption_of_a_small_sphere_in_water_um2_per_um3": {"400 to 700 nm": 17, "700 to 1350 nm": 5.6}, "mean_interband_ε2_from_800_to_2500_nm": 28}, "ground_state": {"method": "r²SCAN", "program": "dft", "energy_above_hull_meV_per_atom": 75, "magnetic_order": "none"}, "notes_on_the_results": {"notes": ["The free electrons' plasma energy is 5.07 eV (6.9 along a, 3.4 along b and 4.2 along c). The plasmon is given for light polarised along a, where the crystal conducts best. That polarisation's ε₁ first rises through zero at 2.83 eV, but with an ε₂ of 10 that is too damped to count as a plasmon. The lowest zero that is sharp, or has little loss, is the plasmon at 16.04 eV.", "Up to 8 eV, the mean ε₂ of the transitions between bands has a local peak of 15 at 3.8 eV. For light polarised along a, the ε₂ of the transitions between bands is already over 1 at 0.3 eV, the lowest energy that is looked at, so no onset is given. A clear window, in which it stays under 1 just above the plasmon, is looked for only where the plasmon lies under 5 eV.", "At 633 nm, by axis, ε is −7.8 + 14i along a, −1.1 + 21i along b and 2.2 + 9.8i along c. Depending on the polarisation, it reflects 61% along a, 55% along b and 38% along c, a contrast of 23 points.", "The absorption of a small sphere of it in water has no strong, clear peak between 0.5 and 5 eV, but rises to 64 μm² per μm³ by 5 eV. The sphere's plasmon needs ε₁ near −3.5 and a small ε₂.", "From 1.80 eV to 3.63 eV, ε₁ is negative for one polarisation and positive for another, and that is the widest of several such stretches. But to count as hyperbolic it has to be larger in size than ε₂ in both, and no such range is 0.05 eV wide. Within that stretch it comes nearest at 2.26 eV, where ε is −5.6 + 12i along a, −1.3 + 18i along b and 4.2 + 9.2i along c."]}, "run_times": {"this_property": ["r²SCAN single point with independent-particle optics (8 atoms, 540 k-points, 270-point k-mesh for the optics, 105 bands, k·p interpolation between the k-points): 82 s on 4 vCPUs (AMD EPYC)."]}}